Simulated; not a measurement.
{"formula": "Pt3Au7", "space_group": "C2/m", "property": "orbital make-up of the electronic states", "method": {"name": "r²SCAN, with Löwdin's projections of the states", "program": "our DFT code", "known_error": "In our tests on 61 crystals, our DFT code and VASP agreed within 0.05 eV on a centre and 1 point on a share nine times in ten, but another choice of orbitals often changes a share by 10 to 60% of itself, and typically moves a centre by 0.1 eV, or by 0.3 for an early metal's d and 0.7 for a metal's p."}, "notes": ["Our DFT code projects the states on free atoms' orbitals, made orthogonal by Löwdin's method, and our own script averages over energy, so counts and shares are approximate.", "A shell's centre is the mean energy of the middle 80% of its filled states, over all its element's atoms, and its marks are the means around their 10% and 90% points. Its count includes its share of the bonds, so a formally empty shell has one too.", "Energies are from the Fermi level, and states are counted down to −12 eV. A shell may have gaps between its marks, so its centre is a mean and needn't be a level. Weight in a distant band can pull a mark far out, and the centre too.", "Densities of states are of both spins, and are converged to about 5%, except beside narrow peaks and in dips. Those at the Fermi level are averaged over about 0.1 eV, so beside a steep edge they take in its tail.", "The rest of the states lies in shells that aren't named, such as most elements' outer s, or in no orbital, as between the atoms. Most metals' empty p shells aren't projected on, so their neighbours' counts and shares take in part of that weight.", "These states are calculated without spin–orbit coupling, which would split Au 5d and Pt 5d."], "structure": {"cell": {"a": 14.594, "b": 4.108, "c": 5.736, "beta": 102.46}, "sites": [["Pt", "2a", 0, 0, 0], ["Pt", "4i", 0.2006, 0, 0.5978], ["Au", "2c", 0, 0, 0.5], ["Au", "4i", 0.2001, 0, 0.1017], ["Au", "4i", 0.3987, 0, 0.6988], ["Au", "4i", 0.4001, 0, 0.1996]], "relaxed_in": "r²SCAN", "starting_structure": "a calculated one from the Alexandria database"}, "values": {"filled_shells": {"Pt 5d": {"electrons_per_atom": 9.2, "centre_eV": -2.32, "lower_mark_eV": -5.4, "upper_mark_eV": -0.6}, "Au 5d": {"electrons_per_atom": 9.7, "centre_eV": -4.11, "lower_mark_eV": -6.1, "upper_mark_eV": -1.6}}, "states_at_the_fermi_level_per_eV_per_atom": 0.4, "mean_states_per_eV_per_atom_in_ranges_from_the_fermi_level": {"−1.5 to 0 eV": 1.23, "−0.3 to 0 eV": 0.58, "0 to 0.3 eV": 0.31, "0 to 1.5 eV": 0.27}, "shares_at_the_fermi_level_percent": {"Pt 5d": 41, "Au 5d": 26, "the rest": 33}, "states_at_the_fermi_level_per_eV_per_atom_of_its_element": {"Pt 5d": 0.55, "Au 5d": 0.15}}, "ground_state": {"method": "r²SCAN", "program": "our DFT code", "energy_above_hull_meV_per_atom": 36, "magnetic_order": "none"}, "notes_on_the_results": {"notes": ["Within 1.5 eV of the Fermi level the density of states, per eV and atom and averaged over about 0.1 eV, is highest (1.68) at −1.00 eV. Within 1.5 eV of the Fermi level it is lowest (0.22) at +0.95 eV."]}, "run_times": {"this_property": ["Our DFT code, r²SCAN single point with density of states (10 atoms, 567 k-points, 3,468-point k-mesh for the density of states): 2.5 min on 16 vCPUs (Intel Xeon)."]}}